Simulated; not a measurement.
{"property": "binding of a point defect to a dislocation", "host": "SiC", "host_structure": "zinc-blende", "dislocation": "90° Shockley partial", "burgers_vector": "1/6⟨112⟩, 1.78 Å long", "line": "⟨110⟩", "glide_plane": "{111}", "core": "C core", "form": "glide set, with the double-period reconstruction", "defect": "W in place of Si", "series": ["Substitutes for Si, and its vacancy, at the 90° Shockley partial (C core; double period) in 3C-SiC, by defect", "W in place of Si at the dislocations of 3C-SiC, by dislocation"], "definition": "The defect's energy in the perfect crystal less that at its best place found at the core, each over the same cell without it, so that a positive value means attraction. The defect is defined by the atoms added and removed, and may take any shape. The main value has the Fermi level at the middle of each method's own gap, and on each side the charge that HSE06 makes stable there, among those found. The cores' own bands keep their filling.", "cell": "A periodic cell of 576 atoms, 12.3 Å long along the line, has two straight dislocations of opposite sign, joined by a ribbon of intrinsic stacking fault. Each lies 15 Å from the nearest other, and the cell was strained to cancel its mean stress, except along the line. The two cores are chemically unlike. One dislocation takes the defect.", "method": "Plane-wave PAW DFT in our DFT code, at 0 K, with no vibrations or spin–orbit coupling. Every run has a cutoff of 330 eV (the middle of its fade, and below the program's default for many elements) and Gaussian smearing of 0.01 eV. r²SCAN relaxed the structures, at its own lattice. The values in HSE06 and a dielectric-dependent r²SCAN hybrid (15.3% exact exchange, which is 1/ε∞ in r²SCAN) are single points on those. Each supercell's energy follows our DFT code's search for lower electronic states, magnetic ones included. The reference is a perfect supercell of 576 atoms with the same length along the line. Forces are under 0.02 eV/Å, at the k-point (¼, ¼, ¼). Charged cells have Kumagai and Oba's correction, with r²SCAN's static permittivity (a mean of 9.8), and the two cells are aligned by the potential at the atoms farthest from the cores. A charge counts only where our own test finds its carriers bound to the defect, and not spread through the cell or along a core. A carrier that only a hybrid's own relaxation would trap is missed.", "search": "At the core the learned potential PET-MAD made 65 relaxations, from unlike sites and from random leaps. At each charge of the main search another learned potential relaxed 45 starts. DFT relaxed 19 structures: the lowest of those and some sites picked for their strain or bonding, and at other charges its own lowest and some with a bond opened. The perfect crystal was searched likewise, with 4 in DFT.", "known_errors": "This kind of calculation missed its small check against measurements. In Si, r²SCAN binds neutral O 44% and neutral B 90% more strongly than measured, and neutral Au 53% more weakly, though measurements average over sites. A weaker check of sites, mostly against images of nitride alloys, passed with 9 of 10: in eight cases in GaN, AlN and diamond (four from one experiment) r²SCAN puts the solute on the observed side of the core, as its size alone would, and in GaN it picks the dislocation that gathers more Al, but not the one that gathers more Mg. Binding energies in other hosts, and the charge levels, are unchecked. In 15 repeats, a cell with 1.8 times the atoms changed r²SCAN's binding by 0.025 eV (3%) on average, and by up to 0.08 eV (20%) for a charged dopant in GaAs. In 5, a longer line changed it by 0.016 eV (1%) on average. In 29 random cases, two searches from different seeds, one twice as wide and neither with exchanges of atoms, gave main values within 0.05 eV in 25. For a vacancy and an interstitial in SiC they differed by 0.6 and 0.7 eV (19 and 66%). In 6 cases the energy at some charge differed by over 0.1 eV, so the other charges and the levels are less sure. On 67 bindings in 14 semiconductors, r²SCAN in VASP differed by 0.024 eV (2%) on average, and at most by 0.18 eV (43%), for Cu in InP. That leaves out five in which VASP ended in another spin state, and those in which it gave no value. In 58 tests of r²SCAN, PBEsol and RPBE on small cells, these settings gave forces within 0.5% of those at 600 eV with the default cores.", "charge": {"at_the_core": 0, "in_the_perfect_crystal": 1}, "binding_energy_eV": {"r²SCAN": 1.79, "HSE06": 1.48, "dielectric-dependent r²SCAN hybrid": 1.65}, "agreement": "All find attraction. They span 0.31 eV, or 19% of their mean size.", "by_charge": {"+2": {"r²SCAN at the core": "4 C at 1.92–2.02 Å, 0.0 μB", "r²SCAN in the perfect crystal": "4 C at 1.95 Å, 0.0 μB", "binding_eV": {"r²SCAN": 0.79, "HSE06": 0.79}}, "+1": {"r²SCAN at the core": "5 C at 1.88–2.32 Å, 1.0 μB", "r²SCAN in the perfect crystal": "4 C at 1.99 Å, 1.0 μB", "binding_eV": {"r²SCAN": 1.34, "HSE06": 1.08}}, "0": {"r²SCAN at the core": "4 C at 1.83–2.28 Å, 0.0 μB", "r²SCAN in the perfect crystal": "4 C at 2.03 Å, 2.0 μB", "binding_eV": {"r²SCAN": 2.31, "HSE06": 2.13}}, "−1": {"r²SCAN at the core": "4 C at 1.83–2.27 Å, 1.0 μB, and metastable, as freeing carriers to a band gains 0.11 eV", "r²SCAN in the perfect crystal": "not calculated"}, "−2": {"r²SCAN at the core": "4 C at 1.84–2.27 Å, 0.0 μB, but not stable while the clean core is neutral, so the core itself may hold these carriers", "r²SCAN in the perfect crystal": "leaves electrons in a band"}}, "charge_levels": {"about": "Transitions between the charges that count, in eV above the perfect crystal's valence edge, so with no shallow, hydrogen-like ones. HSE06 has only the charges that r²SCAN makes stable in or near its gap, at the core or in the crystal. The core's are given only within the window in which the clean core stays neutral, as judged by the clean array's bands and by opening a bond to trap two carriers.", "r²SCAN": {"crystal's_gap": 1.72, "in_the_perfect_crystal": {"+2/+1": 0.81, "+1/0": 1.39}, "window": [0.52, 1.72], "at_the_core": "none found", "binding_eV_with_the_Fermi_level_at_the_window's_ends": [1.15, 2.31]}, "HSE06": {"crystal's_gap": 2.23, "in_the_perfect_crystal": {"+2/+1": 1.1, "+1/0": 1.76}, "window": [0.55, 2.23], "at_the_core": {"+2/0": 0.76, "0/−1": 2.2}, "binding_eV_with_the_Fermi_level_at_the_window's_ends": [0.79, 2.16]}}, "by_place": {"about": "r²SCAN's binding at each unlike place that it relaxed, with the charge 0 there and in the perfect crystal.", "columns": ["x from the core's middle (Å)", "y", "the clean site's volume (% over the crystal's)", "nearest atoms", "binding (eV)"], "rows": [[0.0, 0.6, 5.1, "4 C at 1.83–2.28 Å, with 0 μB, for 2 in the crystal", 2.31], [0.2, 0.6, 4.4, "4 C at 1.84–2.26 Å, with 0 μB, for 2 in the crystal", 2.27], [-2.8, 0.6, 6.5, "4 C at 2.01–2.12 Å", 0.98], [3.0, 0.6, 6.8, "4 C at 1.99–2.12 Å", 0.95], [-0.7, 2.8, 5.5, "4 C at 1.89–2.23 Å, with 0 μB, for 2 in the crystal", 0.65], [-8.8, -6.9, 0.2, "4 C at 2.02–2.04 Å", 0.02, "between the dislocations"], [-1.7, -4.5, -4.6, "4 C at 1.98–2.02 Å", -0.57]]}, "structures_in_r²SCAN": {"about": "Of the main states. Atoms are given in Å from the guest, with z along the line, and at the core y normal to {111}. The crystal's nearest neighbours are 1.89 Å apart. A Löwdin charge depends on its basis, and suits only a comparison of the two places.", "clean_core": {"period_ang": 6.16, "in_6.16_ang_of_line": {"rings_of_3_4_5_or_7_atoms": {"5": 4, "7": 8}, "atoms_without_their_four_usual_neighbours": {"C bonded to 1 C and 3 Si": 4}}, "shortest_and_longest_bonds_ang": {"Si–C": [1.82, 2.01], "C–C": [1.68, 1.69]}, "least_and_greatest_bond_angle_deg": [92, 136]}, "at_the_core": {"ang_from_the_core's_middle": 0.6, "side": "away from the extra half-plane (stretched)", "clean_site's_Voronoi_volume_percent_over_the_crystal's": 5.1, "clean_site's_neighbours": {"C": 4}, "electron's_potential_energy_at_the_clean_site_over_the_far_atoms'_eV": -0.18, "nearest_atoms": "4 C at 1.83–2.28 Å", "ang_off_its_site": 0.45, "host_atoms_that_moved_over_0.3_bonds": 1, "Lowdin_charge_e": 1.16, "moment_added_to_the_cell_muB": 0.0, "atoms": ["W 0.00 0.00 0.00", "C 0.08 -0.77 -1.66", "C 0.12 1.98 -0.17", "C -2.13 -0.68 -0.22", "C -0.53 -0.79 2.07", "C 2.30 -0.61 -0.13", "Si -0.02 -2.57 1.53", "Si -0.81 2.52 1.43", "Si 0.04 -2.62 -1.69", "Si -0.80 2.55 -1.75", "Si -2.96 0.02 1.27", "Si 0.56 0.07 -3.18", "C 0.85 -3.14 -0.10", "Si 2.00 2.58 -0.18", "Si 0.65 0.02 3.21", "Si -2.77 0.00 -1.85"]}, "in_the_perfect_crystal": {"nearest_atoms": "4 C at 1.99 Å", "ang_off_its_site": 0.0, "host_atoms_that_moved_over_0.3_bonds": 0, "Lowdin_charge_e": 1.16, "moment_added_to_the_cell_muB": 1.0, "guest's_Hirshfeld_moment_muB": 0.67, "charge_correction_eV": 0.11, "atoms": ["W 0.00 0.00 0.00", "C -0.02 1.99 -0.02", "C 0.94 -0.69 1.61", "C -1.88 -0.65 0.02", "C 0.96 -0.66 -1.61", "Si -0.01 0.00 3.12", "Si -0.01 0.01 -3.12", "Si 1.81 2.54 0.00", "Si -1.79 -2.55 0.00", "Si -0.91 2.55 1.57", "Si 2.71 0.00 1.55", "Si -2.70 0.01 -1.57", "Si 0.90 -2.56 -1.55", "Si -2.72 0.01 1.58", "Si -0.92 2.56 -1.59", "Si 0.90 -2.58 1.56", "Si 2.73 0.01 -1.56"]}}, "run_times": ["r²SCAN relaxation of the host alone in the dipole's cell, with a search for lower electronic states, in our DFT code (576 atoms): 19 s on one H100.", "a search of a defect's sites and shapes, with the learned potential PET-MAD, 2 runs (576 atoms): 337 to 388 s each on 16 vCPUs (AMD EPYC).", "r²SCAN relaxation of the defect in the dipole's cell, with a search for lower electronic states, in our DFT code, 19 runs (576 atoms): 23 to 109 s each on one H100.", "relaxations with a learned potential, and not DFT, 9 runs (576 atoms): 3 to 17 s each on one shared H100.", "r²SCAN relaxation of the host after the guest has left, in the dipole's cell, with a search for lower electronic states, in our DFT code, 4 runs (576 atoms): 19 to 20 s each on one H100.", "HSE06 single point of the defect in the dipole's cell, with a search for lower electronic states, in our DFT code, 4 runs (576 atoms): 34 to 57 s each on one H100.", "HSE06 single point of the host alone in the dipole's cell, with a search for lower electronic states, in our DFT code (576 atoms): 29 s on one H100.", "r²SCAN relaxation of carriers that the clean core traps, in the dipole's cell, with a search for lower electronic states, in our DFT code, 2 runs (576 atoms): 24 to 63 s each on one H100.", "dielectric-dependent r²SCAN hybrid single point of the defect in the dipole's cell, with a search for lower electronic states, in our DFT code (576 atoms): 72 s on one H100.", "dielectric-dependent r²SCAN hybrid single point of the host alone in the dipole's cell, with a search for lower electronic states, in our DFT code (576 atoms): 43 s on one H100.", "r²SCAN relaxation of the host alone in the perfect supercell, with a search for lower electronic states, in our DFT code (576 atoms): 245 s on 16 vCPUs (AMD EPYC).", "r²SCAN relaxation of the defect in the perfect supercell, with a search for lower electronic states, in our DFT code, 4 runs (576 atoms): 22 to 106 s each on one H100.", "HSE06 single point of the defect in the perfect supercell, with a search for lower electronic states, in our DFT code, 3 runs (576 atoms): 34 to 95 s each on one H100.", "HSE06 single point of the host alone in the perfect supercell, with a search for lower electronic states, in our DFT code (576 atoms): 29 s on one H200.", "dielectric-dependent r²SCAN hybrid single point of the defect in the perfect supercell, with a search for lower electronic states, in our DFT code (576 atoms): 100 s on one H100.", "dielectric-dependent r²SCAN hybrid single point of the host alone in the perfect supercell, with a search for lower electronic states, in our DFT code (576 atoms): 36 s on one H200."]}